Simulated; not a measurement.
{"property": "capture of carriers at a defect's level", "host": "β-Ga₂O₃", "formula": "Ga2O3", "space_group": "C2/m", "defect": "Li on a site of Ga next to S on a site of O", "symbol": "Li_Ga–S_O", "level": "(+1/0)", "lies_on": "site 1 of Ga's 2 kinds (4 O at a mean 1.84 Å in the crystal) and site 1 of O's 3 kinds (3 Ga at a mean 1.91 Å in the crystal)", "series": ["Capture at the levels of Li_Ga–S_O in β-Ga₂O₃", "Capture at the (+1/0) level of Li_Ga in β-Ga₂O₃, alone and with a neighbouring defect", "Capture at the (+1/0) level of S_O in β-Ga₂O₃, alone and with a neighbouring defect"], "method": "Every value is calculated by DFT, and not measured, in our plane-wave PAW DFT code. Each is under its method's name: the screened hybrid HSE06; DD-r²SCAN, which is r²SCAN with a share of 1/ε∞ = 0.265 of unscreened exact exchange; the middle-range hybrid HISS; or plain r²SCAN, whose gap is too narrow. The cell has 170 sites, on r²SCAN's lattice, with one mean-value k-point and smooth cutoffs centred on 510 eV (HSE06 and HISS) and 540 eV (DD-r²SCAN and r²SCAN). Each charge's start came from a search of many sites, shapes and spins in r²SCAN and HSE06, on an earlier build. HSE06 relaxed those starts. To find two states that a downhill path joins, one charge's structure is then given the other charge and relaxed. Each method relaxed both states at those spins, and followed each along the line through the minima, with closed shells kept unpolarised. Lower electronic states were searched for at both minima's structures, and not at the other points. The points take a looser SCF tolerance than the default, which moved a test's energy by under 0.2 meV. Where the carrier leaves its orbital on the defect, the difference of the two curves is extended as a straight line. Levels have Kumagai and Oba's correction (Phys. Rev. B 89, 195205), and count from that method's own band edges. The ions beyond the cell are added, as a second vibration that a point charge displaces, to the relaxation energies, Huang–Rhys factors, light, barriers and cross-sections. Cross-sections follow Alkauskas, Yan and Van de Walle (Phys. Rev. B 90, 075202), on each method's anharmonic curves. All take HSE06's electron–phonon coupling with the bands within 26 meV of the edge, uncorrected for the cell's charge, and a point charge's Sommerfeld factor at HSE06's harmonic mean mass. That analysis is by our own code. There is no spin–orbit coupling, dispersion term, vibrational entropy or narrowing of the gap by vibrations.", "lab_check": {"result": "This kind missed most of the marks that were set before it was compared with measurements. Only its levels passed. The figures are HSE06's, mostly for Si, Ge and GaN, and no gate oxide or silicon nitride was checked.", "levels": "Passed in HSE06 and DD-r²SCAN, and missed in the other two. 55 of 57 were found, and missed by 0.13 eV on average (10% of the gap), and by up to 0.67. DD-r²SCAN's missed by 0.13, HISS's by 0.18 and r²SCAN's by 0.28. Differences within a host missed by 0.14 eV, which is 90% of their mean size, though those over 0.2 eV had the right sign in 93% of pairs. The only three in oxides (Ga₂O₃ and ZnO) were all about 0.4 eV too shallow (34 to 71% of their depth). HSE06's gaps of GaN and AlN are 8% too narrow, and the other hybrids' 5 to 16% too wide. Oxides' gaps may be further off.", "relaxation_energies": "Missed. 20 were too large by 0.17 eV on average (53% of the measured mean), as an offset and not a factor, and the other hybrids' were larger still. In GaN about 0.07 eV of that comes from how the measured ones are defined. Changes within a host were good to 28%, and those over 0.1 eV had the right sign in 96% of pairs. Ten phonon energies were 37% too low, largely as they leave out the ions beyond the cell.", "light": "Missed. All 16 energies were too low, by 0.45 eV on average (17%; DD-r²SCAN's missed by 12% and HISS's by 11%) and by up to 1.3 in ZnO, though changes over 0.2 eV within a host all had the right sign. Ten widths in GaN were within 11% on average, but their order was unreliable.", "cross_sections": "Missed badly. 30 of 44 got a value. The 16 that release under three times their relaxation energy were off by a median factor of 10, and by up to 10⁵. The other 14 were off by a median factor of about 6,000, and by up to 10¹⁰ or more, nearly all too low, as were all 7 at attractive centres.", "barriers": "Missed. The cross-sections' own had a value for only 11, which missed by 0.02 eV on average, or as much as their size. Of the 16 classical barriers on the curves, 8 were under 0.1 eV, and the rest were 0.12 to 2.3 eV. So a high barrier or a small cross-section here doesn't show that the real capture is slow."}, "known_error": "A random sample, of 69 levels of 25 defects, was repeated in HSE06 in a cell about twice as large, at one k-point. In gaps over 2 eV the levels moved by 0.3% of the gap on average, the relaxation energies by 1.5% of their mean and the barriers by 5% of theirs. In narrower gaps those were 1.3%, 7% and 27%, the last mostly in a few cases. Cross-sections typically moved under twofold, but at worst by over 10⁵ (in Ge). By the later, fuller set of those repeats, about one in nine distances between the minima, and one in seven Huang–Rhys factors, moved by 10% or more. Searching 26 crossings in all coordinates changed their barriers by about 20% of their mean, and lowered 5 by over 0.1 eV. In a small cell, VASP's HSE06 repeated 172 sums of the two relaxation energies to 0.3% of their mean in the wider gaps, and to 0.5% in the narrower. In one more it ended in another electronic state, and was 55% higher. A barrier that rests on an extended curve is rough. Searching 61 defects again, with three times the random moves, found a lower state at 7 of their 183 stable charges (4%).", "definitions": "Q is the mass-weighted distance along the straight line from the higher charge's minimum (x = 0) to the lower's (x = 1). A charge's relaxation energy is its energy at the other's structure above its own minimum. Its phonon energy is from the cell's curvature along Q about that minimum, and its Huang–Rhys factor counts the phonons in its relaxation. A barrier on the curves is the least classical energy at which the two states meet, with the carrier at its band's edge. Tunnelling or a crossing off the line can make a real activation energy far lower, and a repulsive centre's field adds to it. Marcus's is (released − λ)²/4λ, for the mean relaxation energy λ, where the two are within twofold. A capture is inverted if it releases more than the final charge's relaxation energy. Light's energies are vertical ones, between the level and that band's edge. They're given where they lie in the gap and both charges keep the carrier on the defect, and don't show that it glows. A width is at half height, for a Gaussian. It takes one vibration along the line for all those in the cell, and so is narrower than they would give wherever soft and stiff ones both take part. A cross-section is for direct capture by many phonons alone, into one final structure, and is the coefficient over √(3kT/m), with the density-of-states mass. It leaves out capture through excited or hydrogen-like states, other vibrations, Auger capture and light, so a real one can be far larger. The carrier is taken to be in its band, though many oxides trap holes by themselves. A host's atom between the sites, with an empty site beside it, has sometimes just swung aside by about 1 Å, with its bonds whole. A small v is a vacancy.", "notes_with_values_in_HSE06_unless_they_name_another_method": ["In this host HSE06 traps a hole with no defect, about 0.24 eV from its band's edge. So a defect binds one only by as much as its level is deeper than that.", "Some of these results are doubtful; see the notes after them."], "band_gap_eV": {"HSE06": 4.21, "DD-r²SCAN": 5.54, "HISS": 5.39, "r²SCAN": 3.02}, "level_above_valence_band_eV": {"HSE06": 2.03, "DD-r²SCAN": 2.77, "HISS": 2.68, "r²SCAN": 1.24}, "distance_between_the_minima_u½Å": {"HSE06": 2.98, "DD-r²SCAN": 2.96, "HISS": 3.0, "r²SCAN": 2.86}, "longest_move_of_an_atom_Å": {"HSE06": 0.2, "DD-r²SCAN": 0.21, "HISS": 0.21, "r²SCAN": 0.19}, "part_of_each_relaxation_energy_from_ions_beyond_the_cell_eV": 0.3, "states": [{"charge": 1, "net_spin_μB": 1, "structure_in_HSE06": "One Li lies between the sites, with 4 O at 1.79 to 2.22 Å, 1 S at 2.47 Å and 1 Ga at 2.50 Å. One S lies 0.74 Å from a 3-fold site of O, with 1 O at 1.59 Å, 1 Ga at 2.38 Å and 1 Li at 2.47 Å. A 4-fold site of Ga is empty, 1.25 Å from the Li and 1.23 Å from the S. Those two atoms are 2.47 Å apart. Of the host's other atoms, these have drawn apart: O–Ga from 1.94 to 2.80 Å.", "relaxation_energy_eV": {"HSE06": 1.19, "DD-r²SCAN": 1.27, "HISS": 1.31, "r²SCAN": 1.02}, "phonon_energy_meV": {"HSE06": 30, "DD-r²SCAN": 31, "HISS": 32, "r²SCAN": 29}, "Huang_Rhys_factor": {"HSE06": 33.0, "DD-r²SCAN": 35.0, "HISS": 36.0, "r²SCAN": 29.0}}, {"charge": 0, "net_spin_μB": 0, "structure_in_HSE06": "One Li lies between the sites, with 3 O at 1.79 to 1.86 Å, 1 S at 2.49 Å and 1 Ga at 2.60 Å. One S lies 0.56 Å from a 3-fold site of O, with 1 O at 1.70 Å, 2 Ga at 2.28 to 2.55 Å and 1 Li at 2.49 Å. A 4-fold site of Ga is empty, 1.09 Å from the Li and 1.40 Å from the S. Those two atoms are 2.49 Å apart. Of the host's other atoms, these have drawn apart: O–Ga from 1.94 to 2.74 Å.", "relaxation_energy_eV": {"HSE06": 1.21, "DD-r²SCAN": 1.26, "HISS": 1.29, "r²SCAN": 1.12}, "phonon_energy_meV": {"HSE06": 30, "DD-r²SCAN": 31, "HISS": 31, "r²SCAN": 29}, "Huang_Rhys_factor": {"HSE06": 34.0, "DD-r²SCAN": 35.0, "HISS": 36.0, "r²SCAN": 32.0}}], "electron_capture": {"reaction": "Li_Ga–S_O(+1) + e⁻ → Li_Ga–S_O(0)", "centre": "attractive", "energy_released_eV": {"HSE06": 2.18, "DD-r²SCAN": 2.77, "HISS": 2.71, "r²SCAN": 1.78}, "Marcus's_barrier_eV": {"HSE06": 0.2, "DD-r²SCAN": 0.45, "HISS": 0.38, "r²SCAN": 0.12}, "emitted_light_eV": {"HSE06": 0.96, "DD-r²SCAN": 1.51, "HISS": 1.43, "r²SCAN": 0.67}, "its_width_at_0_K_eV": {"HSE06": 0.52, "DD-r²SCAN": 0.54, "HISS": 0.54, "r²SCAN": 0.51}, "absorbed_light_that_frees_the_carrier_eV": {"HSE06": 3.36, "DD-r²SCAN": 4.04, "HISS": 4.03, "r²SCAN": 2.8}, "doubts_on_the_cross_section": "With the coupling at Li_Ga–S_O(+1) instead, HSE06 gives 9.7e-19 cm². An attractive centre often captures much faster through its hydrogen-like states.", "direct_multiphonon_cross_section_at_300_K_cm²": {"HSE06": 1.4e-17, "DD-r²SCAN": 1.8e-20, "HISS": 7.1e-20, "r²SCAN": 1.7e-16}, "its_range_among_the_hybrids_in_decades": 2.9, "in_HSE06": {"coupling_eV_per_u½Å": 0.0056, "coupling_taken_at": "Li_Ga–S_O(0)", "Sommerfeld_factor_at_300_K": 7.7, "coefficient_at_300_K_cm³_per_s": 3.2e-10, "cross_section_cm²": {"150 K": 7.6e-18, "450 K": 2.8e-17}, "its_activation_energy_near_300_K_eV": 0.04}}, "hole_capture": {"reaction": "Li_Ga–S_O(0) + h⁺ → Li_Ga–S_O(+1)", "centre": "neutral", "energy_released_eV": {"HSE06": 2.03, "DD-r²SCAN": 2.77, "HISS": 2.68, "r²SCAN": 1.24}, "barrier_rests_on_an_extended_curve_in": "DD-r²SCAN and r²SCAN", "barrier_on_the_curves_eV": {"r²SCAN": 0.02}, "Marcus's_barrier_eV": {"HSE06": 0.14, "DD-r²SCAN": 0.45, "HISS": 0.36, "r²SCAN": 0.01}, "emitted_light_eV": {"HSE06": 0.84, "DD-r²SCAN": 1.5, "HISS": 1.36, "r²SCAN": 0.22}, "its_width_at_0_K_eV": {"HSE06": 0.51, "DD-r²SCAN": 0.53, "HISS": 0.54}, "absorbed_light_that_frees_the_carrier_eV": {"HSE06": 3.25, "DD-r²SCAN": 4.03, "HISS": 3.97, "r²SCAN": 2.35}, "direct_multiphonon_cross_section_at_300_K_cm²": {"HSE06": 2.6e-17, "DD-r²SCAN": 1.3e-20, "HISS": 1.5e-19, "r²SCAN": 1.5e-15}, "its_range_among_the_hybrids_in_decades": 3.3, "in_HSE06": {"coupling_eV_per_u½Å": 0.0073, "coupling_taken_at": "Li_Ga–S_O(+1)", "Sommerfeld_factor_at_300_K": 1.0, "coefficient_at_300_K_cm³_per_s": 1.5e-10, "cross_section_cm²": {"150 K": 1.3e-17, "450 K": 5e-17}, "its_activation_energy_near_300_K_eV": 0.04}}, "agreement_between_methods": {"the_level_lies": {"in the gap's lower half": "HSE06, DD-r²SCAN, HISS and r²SCAN"}, "the_lower_barrier_on_the_curves_is": {"neither, within 0.05 eV or both too high": "HSE06, DD-r²SCAN and HISS", "the hole's": "r²SCAN"}, "the_electron's_capture_is": {"inverted": "HSE06, DD-r²SCAN, HISS and r²SCAN"}, "the_hole's_capture_is": {"inverted": "HSE06, DD-r²SCAN, HISS and r²SCAN"}, "range_of_λ_among_the_hybrids_as_percent_of_its_mean": 8}, "atoms_in_HSE06": {"orbital_that_takes_the_carrier": "By Löwdin's projections at x = 0.5 and one k-point, which can make like atoms differ, it has 59% on S1 (mostly p), 13% on O1 (mostly p) and 7% on O6 (mostly p), and 2% on the half of the atoms that is furthest from the defect.", "bonds_and_near_distances_that_change_most_Å_from_+1_to_0": ["Ga3–S1 2.885 → 2.546", "O4–Li1 2.220 → 2.374", "O1–S1 1.588 → 1.701", "Ga3–O7 1.905 → 2.012", "Ga2–Li1 2.499 → 2.601", "Ga1–S1 2.377 → 2.275"], "columns": "atom | place at x = 0, in Å from the defect's middle | move to x = 1, in Å | moments at x = 0 and 1, in μB | Bader charges likewise", "nearest_atoms": ["Li1 | 0.35 0.25 1.16 | -0.04 -0.04 -0.14 | 0.01 0.00 | 0.89 0.89", "S1 | -0.38 -0.29 -1.14 | -0.07 0.06 -0.18 | 0.60 0.00 | 0.58 -0.03", "O1 | 0.46 -1.19 -0.13 | 0.07 0.06 -0.12 | 0.14 0.00 | -1.28 -1.23", "O2 | 1.11 1.59 0.27 | 0.01 0.04 0.04 | 0.03 0.00 | -1.36 -1.37", "O3 | -1.43 0.07 1.46 | -0.01 -0.01 -0.01 | 0.01 0.00 | -1.36 -1.37", "O4 | 0.47 1.50 2.99 | -0.02 0.01 0.01 | 0.00 0.00 | -1.35 -1.35", "Ga1 | -0.06 -1.61 -3.08 | 0.00 0.01 -0.01 | 0.01 0.00 | 1.95 1.94", "O5 | 0.47 -1.43 2.87 | -0.01 -0.01 -0.02 | 0.00 0.00 | -1.35 -1.35", "Ga2 | 1.51 0.02 3.36 | -0.03 0.01 -0.03 | 0.00 0.00 | 1.95 1.96", "O6 | -2.84 -1.47 -0.57 | -0.14 -0.05 0.02 | 0.07 0.00 | -1.32 -1.34", "Ga3 | 0.01 1.74 -3.15 | 0.01 -0.10 0.17 | 0.02 0.00 | 2.00 1.96", "O7 | 0.10 3.13 -4.45 | 0.01 -0.04 0.07 | 0.00 0.00 | -1.35 -1.35"]}, "curves_in_HSE06": {"columns": "x | Q in u½Å | the cell's energy in eV above its own minimum, of Li_Ga–S_O(+1) | of Li_Ga–S_O(0). Brackets mark a point that the curve leaves out, as one charge's electrons are changing their state there or before it, and a dash one that wasn't obtained.", "points": ["-1.58 | -4.70 | 2.608 | (5.596)", "-1.17 | -3.50 | 1.409 | (4.130)", "-0.78 | -2.32 | 0.609 | 2.846", "-0.39 | -1.15 | 0.147 | 1.749", "0.00 | 0.00 | 0.000 | 0.915", "0.25 | 0.74 | 0.059 | 0.518", "0.50 | 1.49 | 0.231 | 0.232", "0.75 | 2.23 | 0.512 | 0.058", "1.00 | 2.98 | 0.892 | 0.000", "1.39 | 4.13 | 1.654 | 0.146", "1.78 | 5.31 | (2.519) | 0.613", "2.17 | 6.46 | – | 1.419", "2.55 | 7.61 | – | 2.626"]}, "host_crystal": {"primitive_cell_Å": ["0.0000 3.0398 0.0000", "-1.3888 0.0000 5.6410", "6.1283 -1.5199 0.0022"], "supercell_matrix": [[-2, -2, -1], [-4, 1, 0], [1, -1, -2]], "nearest_image_Å": 12.6, "means_over_directions_in_r²SCAN": {"optical_permittivity": 3.78, "static_permittivity": 11.0, "mean_longitudinal_optical_phonon_meV": 80}, "masses_of_one_band_and_valley_in_HSE06": {"electron": {"density_of_states": 0.27, "harmonic_mean": 0.27}, "hole": {"density_of_states": 3.7, "harmonic_mean": 3.6}}}, "notes_on_the_results": {"notes_with_values_in_HSE06_unless_they_name_another_method": ["In Li_Ga–S_O(+1), Li has left its site.", "Li_Ga–S_O(+1) is never the lowest charge (a negative U), by at least 0.44 eV: +2 and 0 are equal at 2.46 eV from the valence band's edge, though their lowest states and its own aren't all on one kind of site.", "In Li_Ga–S_O(0), Li has left its site."]}, "run_times": ["HSE06 relaxation and search for lower electronic states in our DFT code, 3 runs (170 atoms): 24 to 26 s each on one H100.", "HSE06 in our DFT code: both charges' relaxations, the points of both curves, and the searches for lower electronic states (170 atoms): 208 s on one H100.", "HSE06 relaxation of the perfect supercell, and band edges in the primitive cell, in our DFT code (170 atoms): 19 s on one H200.", "HSE06 electron–phonon couplings with the band edges in our DFT code (170 atoms): 184 s on one H100.", "DD-r²SCAN in our DFT code: both charges' relaxations, the points of both curves, and the searches for lower electronic states (170 atoms): 293 s on one H100.", "DD-r²SCAN relaxation of the perfect supercell, and band edges in the primitive cell, in our DFT code (170 atoms): 17 s on one H200.", "HISS in our DFT code: both charges' relaxations, the points of both curves, and the searches for lower electronic states (170 atoms): 283 s on one H100.", "HISS relaxation of the perfect supercell, and band edges in the primitive cell, in our DFT code (170 atoms): 51 s on one H200.", "r²SCAN in our DFT code: both charges' relaxations, the points of both curves, and the searches for lower electronic states (170 atoms): 785 s on 32 vCPUs (Intel Xeon 6975P-C).", "r²SCAN relaxation of the perfect supercell, and band edges in the primitive cell, in our DFT code (170 atoms): 20 s on 32 vCPUs (AMD EPYC)."]}